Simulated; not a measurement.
{"formula": "BaYAgTe2Se", "space_group": "Cmcm", "property": "dielectric response", "method": {"name": "r²SCAN perturbation theory for the field, and r²SCAN+rVV10 finite displacements for the vibrations, at 0 K", "program": "dft", "known_error": "In our tests against measurements, in r²SCAN, electronic permittivities over 5, in transition metals' compounds, were typically 16% too high (12 crystals), and static ones under 20 in those compounds were 13% off (10, mostly measured at room temperature)."}, "notes": ["In our tests on crystals that have gaps under 1.5 eV and no Pb or Bi, the electronic permittivity was up to 40% off.", "The indices and the reflectance, at normal incidence, hold well below the gap and above the vibrations, and the polarisability is by Clausius and Mossotti's relation. A single permittivity is a mean over directions, and the single index and the reflectance follow from the mean electronic permittivity. The principal indices are listed lowest first, and the birefringence is their spread.", "Tensors have x along a and y in the plane of a and b, and a Born tensor is that of the atom at its site's listed position, with a row for each direction of the field.", "The listed frequencies are harmonic, at Γ and transverse, with each degenerate set given once. Stability away from Γ wasn't calculated.", "The values leave out spin–orbit coupling.", "The remaining notes are on the crystal's structure and ground state.", "r²SCAN+rVV10 puts Cu's and Ag's filled d levels too high, so such a compound's gap is typically 0.6 to 1.1 eV too narrow, and can close.", "With spin–orbit coupling a gap in r²SCAN+rVV10 is usually too narrow, so it needn't be nearer the real one than the gap without."], "structure": {"cell": {"a": 4.451, "b": 14.774, "c": 10.949}, "sites": [["Ag", "4c", 0, 0.4733, 0.25], ["Ba", "4c", 0, 0.7381, 0.25], ["Y", "4a", 0, 0, 0], ["Te", "8f", 0, 0.3583, 0.0508], ["Se", "4c", 0, 0.0732, 0.25]], "relaxed_in": "r²SCAN+rVV10", "starting_structure": "a calculated one from the Open Quantum Materials Database"}, "values": {"static_permittivity": 15.2, "electronic_permittivity": 7.58, "ionic_permittivity": 7.67, "refractive_index": 2.75, "principal_refractive_indices": [2.696, 2.754, 2.809], "birefringence": 0.112, "reflectance_below_the_gap": 0.218, "electronic_polarisability_Å3_per_formula_unit": 29.5, "static_permittivity_tensor": [[15.6, 0, 0], [0, 13.5, 0], [0, 0, 16.6]], "electronic_permittivity_tensor": [[7.89, 0, 0], [0, 7.27, 0], [0, 0, 7.59]], "born_charges_e": [{"site": "Ag", "mean": 0.67, "tensor": [[0.79, 0, 0], [0, 0.61, 0], [0, 0, 0.61]]}, {"site": "Ba", "mean": 2.92, "tensor": [[2.51, 0, 0], [0, 3.41, 0], [0, 0, 2.82]]}, {"site": "Y", "mean": 3.77, "tensor": [[4.49, 0, 0], [0, 2.67, -0.25], [0, 0.02, 4.14]]}, {"site": "Te", "mean": -2.39, "tensor": [[-2.74, 0, 0], [0, -2.28, 0.21], [0, 0.34, -2.14]]}, {"site": "Se", "mean": -2.58, "tensor": [[-2.31, 0, 0], [0, -2.14, 0], [0, 0, -3.29]]}], "infrared_active_frequencies_cm-1": [50, 53, 70, 73, 79, 88, 90, 120, 125, 127, 139, 143, 161, 161, 163, 171], "permittivity_that_each_adds": [0.1, 0.03, 0.01, 0.0, 0.23, 1.45, 0.59, 0.06, 2.17, 1.92, 0.06, 0.1, 0.0, 0.38, 0.05, 0.5], "other_optical_frequencies_cm-1": [46, 50, 57, 60, 65, 74, 84, 92, 99, 105, 116, 124, 139, 142, 149, 153, 159], "highest_polar_longitudinal_frequency_cm-1": 192}, "ground_state": {"method": "r²SCAN+rVV10", "program": "dft", "energy_above_hull_meV_per_atom": 8, "magnetic_order": "none"}, "notes_on_the_results": {"notes": ["Of the 7.67 that the ions add to the mean permittivity, 2.17 comes from the vibration at 125 cm⁻¹ (kinetic energy 32% Y, 24% Te, 24% Se and 16% Ag), 1.92 from that at 127 cm⁻¹ (69% Y and 28% Te) and 1.45 from that at 88 cm⁻¹ (70% Ba and 24% Te). The lowest vibration that adds 0.1 or more is at 79 cm⁻¹ (76% Ba and 11% Y), and adds 0.23. The polar vibrations' mean frequency, weighted by what each adds and taken over inverse squares, is 111 cm⁻¹. That leaves out those under 53 cm⁻¹, which together add only 0.10.", "The lowest optical vibration's kinetic energy is 63% Ag, 19% Se and 17% Ba, and the highest one's 69% Y and 15% Te.", "The structure's symmetry forbids piezoelectricity."]}, "run_times": {"this_property": ["r²SCAN+rVV10 finite-difference Γ-point phonons with their ground state (12 atoms, 40 k-points): 58 s on 16 vCPUs (AMD EPYC).", "r²SCAN DFPT permittivity and Born charges with their ground state (12 atoms, 40 k-points, 180-point k-mesh for the density and further k-points of its own for the field's response): 87 s on 16 vCPUs (AMD EPYC).", "Together these used 39 vCPU-minutes."]}}